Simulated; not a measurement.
{"reaction": "[RuF₄(H₂O)₂]⁻ + e⁻ ⇌ [RuF₄(H₂O)₂]²⁻", "what": "Reduction of Ru(III) with 4 × fluoride, at a net charge of −1, to Ru(II), with no proton", "ligand": {"name": "fluoride", "as_a_neutral_molecule": "HF", "SMILES_without_its_movable_protons,_and_with_its_donors_numbered": "[F-:1]"}, "about": "An equilibrium in water at 25 °C and infinite dilution, of the sort that decides what wet etches, cleans and polishes dissolve and keep in solution. A complex here has one central atom, and is given in its lowest form found, with whatever number of bound waters that has. Ions and ligands are crossed to fill series, so many of these species would really precipitate, polymerise or react further, or form too slowly to be seen, and none of that is considered.", "series": ["Reduction of M(III) with 4 × fluoride, at a net charge of −1, to M(II), with no proton", "Reduction of Ru(III) with 4 × L, at a net charge of −1, to Ru(II), with no proton", "Reduction of Ru(III) with n × fluoride, at a net charge of +3 − n, to Ru(II), with no proton", "Reduction of Ru(III) with 4 × fluoride, at a net charge of q, to Ru(II), with no proton"], "method": {"solvent": "There are two models of the water, both inside a continuum. The fuller one gives each solute 12 explicit outer waters, beyond any that are bound to its centre. The other has no outer waters. The continuum has no hydrogen bonds, and hydrates small or highly charged ions too weakly, so without outer waters a reaction that neutralises charge is often too favourable by many powers of ten.", "structures": "The learned potential OrbMol-v2, with a cheap continuum and corrections from DFT, searched the number of bound waters, the donors, the protons' places, the shape and the conformation. The lowest forms were then relaxed in B3LYP-D4 by PySCF, in C-PCM water with SMD's radii, with def2-SVP on H to F, def2-TZVP on heavier atoms (less the main groups' f functions), and diffuse functions on N, chalcogens and halogens. They were ranked by their free energy in ωB97M-V, the main method, less 8 kJ/mol for each bound water, which is our estimate of its gain from outer waters. The lowest was given outer waters, as were any close second and any likely form with one or two more bound waters, which may last only among outer ones. The lowest of those was then taken, by that method and the potential's vibrations, or by DFT's own where those were in doubt. It's used in every method. The model with no outer waters uses the form from which that cluster was begun, which needn't be its own lowest. Except under its clusters, a species is described below as it is with no outer waters.", "outer_waters": "The learned potential searched about 250 arrangements of the outer waters on that form, and B3LYP-D4 relaxed the whole of the likeliest cluster in which the solute keeps its protons and ligands. Its vibrations are from one-sided differences of DFT's forces, less the potential's estimate of their anharmonic error. A solute X has the chemical potential of X(H₂O)₁₂, less that of (H₂O)₁₂ at a twelfth of the liquid's concentration. One minimum so stands for the liquid's many arrangements. Bound waters may come off as it relaxes, which leaves more than 12 outer ones, and those further ones are subtracted at water's own chemical potential. The solute's conformation isn't searched again among the waters, so it may keep an inner hydrogen bond that they would really open. A free ligand, or an ion with only water's ligands, usually has the mean of two or three independent searches. Any CCSD(T) value with outer waters is ωB97M-V's, plus what CCSD(T) changes in the reaction without them, in which each proton is for this counted as H₃O⁺ less H₂O. There is none if a species has another form among the waters.", "free_energies": "All methods share the terms for nuclear motion: a rigid rotor with B3LYP-D4's unscaled harmonic vibrations, from differences of its forces, with Grimme's free-rotor entropy for modes under about 100 cm⁻¹. Small imaginary wavenumbers, which waters' nearly free turns often give, count as real. The terms include the spin's multiplicity and the symmetry number, which for a complex and its clusters is that of its donors on the nearest ideal polyhedron, halved if it's chiral and its ligand isn't. A linear complex has the whole molecule's, if that is larger. Other forms, conformers and orbital degeneracy aren't counted. Solutes are at 1 mol/L, and water is the pure liquid.", "stand_ins": "So it searched again, with a closed-shell element standing in for the centre, for the forms and outer waters of [RuF₄(H₂O)₂]⁻, and for the forms and outer waters of [RuF₄(H₂O)₂]²⁻. DFT relaxed both results with the real element, and the second was taken if it was clearly lower or a new form.", "energies": "Final energies are single points by PySCF, in the def2-TZVPD basis with density fitting, in SMD's continuum of water at 25 °C, with SMD18's radii for Br and I and at least 2 Å for each metal. Elements past Kr have def2's scalar-relativistic core potentials, and there is no other relativity, no spin–orbit coupling and no counterpoise correction. The second continuum is C-PCM, with 1.2 times the van der Waals radii (1.32 Å for H, and at least 2.4 Å for metals) and no surface tensions. The values in a vacuum are on the same structures. There most ions with two or more negative charges don't bind their last electrons, which only the basis holds in. Open shells are unrestricted. Several fillings of the centre's open shell were tried where its levels lie close. ", "water": "With outer waters, a water molecule's chemical potential is the step from (H₂O)₁₂ to (H₂O)₁₃, by the means of about 16 searches of each. Without them, it's that of one molecule in the continuum, at 55.34 mol/L.", "protons": "With outer waters, the proton's chemical potential is calculated, as the step from (H₂O)₁₂ to H⁺(H₂O)₁₂. Without them it isn't calculated: its hydration free energy is −1112.5 kJ/mol, which Tissandier and colleagues derived from measurements (as given by Kelly, Cramer and Truhlar, J. Phys. Chem. B 111, 408).", "electrons": "The electron is at the standard hydrogen electrode, with H₂ gas at 1 bar calculated in the same method.", "properties": "Charges, spins and Wiberg's bond orders are of ωB97M-V's orbitals in SMD, in intrinsic atomic orbitals that are built on the free atoms' Hartree–Fock orbitals. The frontier levels are that calculation's too, where the lowest empty one is often a diffuse state, and the dipole is about the centre of mass.", "tests": "Of 464 species that were searched again with twice the starts, 13 came out over 14 kJ/mol lower with outer waters, which is 2.5 powers of ten in a constant, and 13 as much higher. The largest fall was 25 kJ/mol. Of 925 searches of outer waters on ions that had several, 1 ended over 25 kJ/mol above their middle one, or the lower of two. Such a stray is left out, but wouldn't be noticed in a complex with a ligand, which nearly always has only one. In 189 reactions with no outer waters, ωB97M-V/def2-QZVPPD was 2.9 kJ/mol from the main method on average (4.2% of their free energies' mean size). In 189 reactions with no outer waters, ωB97M-V by Psi4 was 0.9 kJ/mol from the main method on average (1.3% of their free energies' mean size).", "runs": "The runs below include those on rival forms, whose warnings needn't apply to the forms that are used."}, "results": [{"model": "with 12 outer waters", "equation": "[RuF₄(H₂O)₂]⁻ + e⁻ ⇌ [RuF₄(H₂O)₂]²⁻", "known_error": "Against 76 potentials that were measured, or follow from measured constants, ωB97M-V's values with 12 outer waters were 0.20 V off on average (34% of their mean size), with a mean error of +0.12. The other methods' average misses were: PBE0-D3(BJ) 0.19, r²SCAN-D4 0.31, CCSD(T) 0.08 (on 12). Between like-charged cases that differ only in the ion or the ligand, the 104 changes were off by 35% of their measured mean size, and 96% of the 83 of 0.2 V or more had the right sign. Within one oxidation state, the 46 changes were off by 14% of their measured mean size, and 100% of the 35 of 0.2 V or more had the right sign. The check of ωB97M-V, whose marks were 0.3 V, 50% and 85%, was passed. For the 4 with this case's charges, the mean error was +0.44. For the 5 with this ion, the mean error was +0.05, with a standard deviation of 0.07. Too few have this ligand to give an error for those.", "scatter": "Independent searches of one solute's outer waters scatter by about 6 kJ/mol, which here is a standard deviation of about 0.08 in the value.", "standard potential against the hydrogen electrode, in V": {"ωB97M-V": -0.56, "PBE0-D3(BJ)": -0.73, "r²SCAN-D4": -1.03}, "agreement": "The 3 methods agree in sign, and span 0.47, or 84% of ωB97M-V's value. They share the structures and the model of the water, whose errors aren't in that spread."}, {"model": "with no outer waters", "equation": "[RuF₄(H₂O)₂]⁻ + e⁻ ⇌ [RuF₄(H₂O)₂]²⁻", "known_error": "Against 76 potentials that were measured, or follow from measured constants, ωB97M-V's values with no outer waters were 0.47 V off on average (83% of their mean size), with a mean error of +0.43. The other methods' average misses were: PBE0-D3(BJ) 0.36, r²SCAN-D4 0.27, LC-ωPBE-D3(BJ) 0.44, CCSD(T) 0.29 (on 12). Between like-charged cases that differ only in the ion or the ligand, the 104 changes were off by 29% of their measured mean size, and 99% of the 83 of 0.2 V or more had the right sign. Within one oxidation state, the 46 changes were off by 18% of their measured mean size, and 100% of the 35 of 0.2 V or more had the right sign. The check of ωB97M-V, whose marks were 0.3 V, 50% and 85%, was missed. For the 4 with this case's charges, the mean error was +0.18. For the 5 with this ion, the mean error was +0.47, with a standard deviation of 0.24. Too few have this ligand to give an error for those.", "standard potential against the hydrogen electrode, in V": {"ωB97M-V": -1.14, "PBE0-D3(BJ)": -1.54, "r²SCAN-D4": -1.78, "LC-ωPBE-D3(BJ)": -1.5}, "agreement": "The 4 methods agree in sign, and span 0.64, or 56% of ωB97M-V's value. They share the structures and the model of the water, whose errors aren't in that spread.", "in_another_continuum": {"ωB97M-V in C-PCM": -1.19}}], "free_energy's_parts_kJ_per_mol, with H₂ as the reductant": {"ωB97M-V energy in a vacuum": 1849.7, "ωB97M-V SMD solvation": -605.8, "the protons' cited hydration": -1112.5, "B3LYP-D4 nuclear motion, with spin and symmetry": -21.6, "total with no outer waters": 109.7, "ωB97M-V change to the model with outer waters": -55.3, "total with 12 outer waters": 54.5}, "species": [{"species": "[RuF₄(H₂O)₂]⁻", "spin": "doublet", "spins_tried": ["doublet", "quartet"], "ωB97M-V_⟨S²⟩": 0.752, "coordination_number": 6, "shape": "octahedral", "opposite_each_other": ["F and F", "F and F", "H₂O and H₂O"], "bonds_to_the_centre": [{"donor": "F", "B3LYP-D4_lengths_Å": [1.989, 1.989, 1.989, 1.99], "ωB97M-V_bond_orders": [0.43, 0.43, 0.43, 0.43]}, {"donor": "H₂O", "B3LYP-D4_lengths_Å": [2.115, 2.115], "ωB97M-V_bond_orders": [0.3, 0.3]}], "ωB97M-V_charges_e": {"Ru": 1.5, "F, on average": -0.71, "H₂O, on average": 0.18}, "ωB97M-V_spin_on_the_centre": 0.89, "most_positive_proton": {"on": "O", "ωB97M-V_charge_e": 0.435, "B3LYP-D4_bond_length_Å": 0.974}, "ωB97M-V_levels_eV": {"highest filled": -8.377, "lowest empty": 0.423}, "ωB97M-V_dipole_D": 0.12, "ωB97M-V_SMD_solvation_energy_kJ_per_mol": -357.7, "B3LYP-D4_zero_point_energy_kJ_per_mol": 150.7, "symmetry_number": 8, "searched": {"relaxations by the learned potential": 1760, "constitutions ranked by DFT": 40, "forms that DFT began to relax": 58}, "other_forms": [{"form": "[RuF₄]⁻", "spin": "quartet", "shape": "square planar", "donors": {"F": 4}, "free_energy_above_it_with_no_outer_waters_kJ_per_mol": {"ωB97M-V": 33.7, "PBE0-D3(BJ)": 0.5, "r²SCAN-D4": -12.3, "LC-ωPBE-D3(BJ)": 12.9}}], "B3LYP-D4_harmonic_wavenumbers_cm⁻¹": "26i 67 115 127 157 167 185 206 207 207 230 396 409 450 466 466 508 589 610 686 741 1594 1597 3713 3715 3782 3783", "B3LYP-D4_atoms_Å": "Ru 0.000 0.000 0.000; F -0.994 -1.245 1.192; F 0.992 1.244 -1.195; F 0.984 -1.545 -0.777; F -0.982 1.544 0.778; O 1.482 0.220 1.494; O -1.481 -0.217 -1.495; H 1.368 1.053 1.985; H 1.413 -0.480 2.167; H -1.374 0.450 -2.196; H -1.403 -1.074 -1.950", "its_clusters_with_outer_waters": [{"hydrogen_bonds_given_to_the_outer_waters": 4, "hydrogen_bonds_taken_from_them": 7, "ωB97M-V_charge_on_them_e": -0.08, "B3LYP-D4_bonds_to_the_centre_Å": {"F": [1.978, 1.995, 2.005, 2.008], "H₂O": [2.099, 2.1]}, "ωB97M-V_chemical_potential_less_that_with_no_outer_waters_kJ_per_mol": -58.0}], "the_first_cluster's_B3LYP-D4_atoms_Å": "Ru 0.000 0.000 0.000; F -0.989 -1.562 0.748; F 0.992 1.569 -0.757; F 1.491 -1.217 -0.571; F -1.460 1.198 0.588; O 0.957 0.289 1.847; O -0.828 -0.300 -1.905; H 0.848 1.209 2.214; H 0.678 -0.332 2.574; H -1.467 0.375 -2.249; H -1.216 -1.206 -2.083; O -1.724 -2.770 -2.367; H -0.903 -3.208 -2.041; H -2.365 -2.862 -1.620; O -3.836 1.482 -0.563; H -3.528 1.600 -1.488; H -2.988 1.360 -0.073; O 0.276 -1.407 3.841; H 0.330 -2.259 3.341; H 0.981 -1.456 4.505; O 0.768 2.818 2.740; H 1.255 2.957 3.566; H 1.341 3.205 2.030; O -0.408 3.355 -2.202; H 0.171 3.695 -2.901; H 0.143 2.707 -1.704; O -5.215 -0.847 -0.477; H -4.731 0.022 -0.490; H -5.844 -0.776 0.257; O -2.394 1.680 -2.920; H -1.701 2.379 -2.782; H -2.556 1.636 -3.874; O 0.696 -3.686 -1.348; H 0.521 -4.128 -0.503; H 1.012 -2.791 -1.088; O -3.260 -2.754 -0.081; H -2.497 -2.272 0.307; H -3.968 -2.075 -0.190; O 2.923 -2.545 1.254; H 3.223 -1.943 1.952; H 2.476 -1.963 0.595; O 0.402 -3.483 2.037; H 1.330 -3.272 1.787; H -0.132 -2.871 1.484; O 2.205 3.558 0.543; H 1.839 2.794 0.038; H 3.152 3.371 0.635"}, {"species": "[RuF₄(H₂O)₂]²⁻", "spin": "singlet", "spins_tried": ["singlet"], "coordination_number": 6, "shape": "octahedral", "opposite_each_other": ["F and F", "F and H₂O", "F and H₂O"], "bonds_to_the_centre": [{"donor": "F", "B3LYP-D4_lengths_Å": [2.114, 2.116, 2.121, 2.122], "ωB97M-V_bond_orders": [0.3, 0.3, 0.29, 0.29]}, {"donor": "H₂O", "B3LYP-D4_lengths_Å": [2.187, 2.188], "ωB97M-V_bond_orders": [0.25, 0.25]}], "ωB97M-V_charges_e": {"Ru": 1.0, "F, on average": -0.8, "H₂O, on average": 0.09}, "most_positive_proton": {"on": "O", "ωB97M-V_charge_e": 0.421, "B3LYP-D4_bond_length_Å": 0.971}, "ωB97M-V_levels_eV": {"highest filled": -6.62, "lowest empty": 0.918}, "ωB97M-V_dipole_D": 8.88, "ωB97M-V_SMD_solvation_energy_kJ_per_mol": -963.5, "B3LYP-D4_zero_point_energy_kJ_per_mol": 146.5, "symmetry_number": 2, "searched": {"relaxations by the learned potential": 699, "constitutions ranked by DFT": 20, "forms that DFT began to relax": 27}, "B3LYP-D4_harmonic_wavenumbers_cm⁻¹": "111 122 129 138 144 171 181 187 190 302 324 331 333 362 364 369 399 595 605 656 678 1572 1578 3547 3549 3776 3780", "B3LYP-D4_atoms_Å": "Ru 0.000 0.000 0.000; F 1.881 0.502 0.846; F -0.845 -0.281 1.920; F -1.842 -0.552 -0.895; F -0.349 2.041 -0.426; O 0.333 -2.097 0.522; O 0.841 0.372 -1.986; H 1.812 0.363 -1.984; H -0.149 -1.978 1.370; H 0.592 1.321 -1.927; H -0.218 -2.704 0.000", "its_clusters_with_outer_waters": [{"hydrogen_bonds_given_to_the_outer_waters": 4, "hydrogen_bonds_taken_from_them": 12, "ωB97M-V_charge_on_them_e": -0.54, "B3LYP-D4_bonds_to_the_centre_Å": {"F": [2.125, 2.133, 2.155, 2.161], "H₂O": [2.159, 2.166]}, "ωB97M-V_chemical_potential_less_that_with_no_outer_waters_kJ_per_mol": -120.3}], "the_first_cluster's_B3LYP-D4_atoms_Å": "Ru 0.000 0.000 0.000; F 2.009 0.520 0.459; F -0.490 0.227 2.092; F -2.041 -0.512 -0.465; F -0.459 2.042 -0.408; O 0.483 -2.085 0.332; O 0.537 -0.261 -2.075; H 1.528 -0.248 -2.142; H 0.564 -2.238 1.308; H 0.199 0.523 -2.579; H -0.278 -2.635 0.004; O 3.206 -0.299 -1.713; H 3.221 -1.267 -1.552; H 2.891 0.067 -0.845; O -0.778 -2.319 -3.326; H -0.193 -1.633 -2.922; H -0.248 -2.747 -4.014; O -0.818 1.901 -2.993; H -1.587 1.295 -3.087; H -0.768 2.086 -2.018; O 4.593 -2.867 1.166; H 4.514 -3.671 1.701; H 3.963 -2.998 0.415; O 3.198 -0.784 2.418; H 3.725 -1.498 1.992; H 2.782 -0.283 1.669; O -0.461 2.904 2.084; H -0.459 1.958 2.349; H -0.467 2.796 1.103; O -2.739 -0.162 -2.983; H -2.539 -0.269 -2.019; H -2.223 -0.883 -3.390; O -1.726 -3.111 -0.813; H -1.407 -3.077 -1.740; H -2.015 -2.178 -0.658; O 2.778 -2.934 -0.877; H 2.601 -3.716 -1.420; H 1.913 -2.685 -0.463; O 0.764 -1.860 3.015; H 0.235 -1.043 2.812; H 1.701 -1.548 2.924; O -3.112 -0.240 1.962; H -2.961 -0.375 1.000; H -2.191 -0.037 2.242; O 0.175 -3.071 5.397; H 0.377 -2.633 4.534; H -0.571 -3.658 5.204"}], "run_times": ["a search by a learned potential (OrbMol-v2, with a cheap continuum), with single points by B3LYP-D4 in C-PCM water in PySCF, 6 runs (3 to 14 atoms): 18 to 130 s each on 8 vCPUs (AMD EPYC).", "relaxation of the likeliest forms by B3LYP-D4 in C-PCM water, in PySCF, 13 runs (8 to 14 atoms): 157 to 931 s each on 8 vCPUs (AMD EPYC, Intel Xeon).", "a search by a learned potential (OrbMol-v2, with a cheap continuum), with single points and forces by B3LYP-D4 in C-PCM water in PySCF, 3 runs (11 to 14 atoms): 140 to 262 s each on 8 vCPUs (AMD EPYC, Intel Xeon).", "a search by a learned potential (OrbMol-v2, with a cheap continuum and a closed-shell stand-in for the centre), with single points by B3LYP-D4 in C-PCM water in PySCF, 3 runs (8 atoms): 61 to 116 s each on 8 vCPUs (AMD EPYC, Intel Xeon).", "a search by a learned potential (OrbMol-v2, with a cheap continuum and a closed-shell stand-in for the centre), with single points and forces by B3LYP-D4 in C-PCM water in PySCF, 3 runs (11 atoms): 158 to 183 s each on 8 vCPUs (AMD EPYC, Intel Xeon).", "relaxation of the likeliest forms by B3LYP-D4 in C-PCM water, in PySCF, 2 runs (3 to 8 atoms): 17 to 539 s each on 4 vCPUs (AMD EPYC, Intel Xeon).", "vibrations by B3LYP-D4 in C-PCM water, in PySCF, 4 runs (2 to 11 atoms): 5 to 296 s each on 4 vCPUs (AMD EPYC, Intel Xeon).", "def2-TZVPD single points in PySCF, in four functionals in SMD water, and in ωB97M-V also in C-PCM and a vacuum, 19 runs (2 to 11 atoms): 5 to 429 s each on 4 vCPUs (AMD EPYC, Intel Xeon).", "vibrations by B3LYP-D4 in C-PCM water, in PySCF (11 atoms): 89 s on 16 vCPUs (AMD EPYC).", "a search of outer waters by a learned potential (OrbMol-v2, with a cheap continuum), 2 runs (47 atoms): 732 to 985 s each on 32 vCPUs (AMD EPYC).", "relaxation with outer waters by B3LYP-D4 in C-PCM water, in PySCF, 4 runs (47 atoms): 832 to 1,086 s each on 16 vCPUs (AMD EPYC).", "a search of outer waters by a learned potential (OrbMol-v2, with a cheap continuum), with a closed-shell stand-in for the centre, 2 runs (47 atoms): 1,333 to 1,444 s each on 32 vCPUs (AMD EPYC).", "vibrations with outer waters by B3LYP-D4 in C-PCM water, in PySCF, 4 runs (47 atoms): 1,040 to 1,680 s each on 32 vCPUs (AMD EPYC).", "def2-TZVPD single points in PySCF, in three functionals in SMD water, 2 runs (47 atoms): 978 to 1,041 s each on 16 vCPUs (AMD EPYC, Intel Xeon).", "relaxation by B3LYP-D4 in C-PCM water, in PySCF (2 atoms): 17 s on 4 vCPUs (AMD EPYC)."]}